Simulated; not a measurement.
{"formula": "Ra2LuSbO6", "space_group": "Fm-3m", "property": "refractive index and optical absorption", "method": {"name": "r²SCAN by independent particles, moved to HSE06's gap, without excitons, local fields, phonons or spin–orbit coupling", "program": "dft", "known_error": "In our tests on 54 crystals with direct gaps over 1.2 eV, it missed the refractive index measured below the gap by 3% on average, while Abbe numbers were about a quarter too high, and absorption near the edge was often only half the measured."}, "notes": ["If p, d or f levels of Sb form a band edge, spin–orbit coupling mixes them, which can brighten a weak or forbidden transition, though not one that parity forbids.", "r²SCAN puts lutetium's filled 4f level too high, so it may form the valence top here or mix into it, where a real crystal's doesn't.", "The remaining notes are on the crystal's structure and ground state.", "Nearly all the compounds of Ra from which the hull is built are copies of like elements' compounds, so a missing competing phase is likelier than usual.", "The gap in r²SCAN is typically 20 to 30% too narrow, by our tests."], "structure": {"cell": {"a": 8.456}, "sites": [["Ra", "8c", 0.25, 0.25, 0.25], ["Lu", "4a", 0, 0, 0], ["Sb", "4b", 0.5, 0.5, 0.5], ["O", "24e", 0.2622, 0, 0]], "relaxed_in": "r²SCAN", "starting_structure": "a guess, made by putting other elements into another crystal's structure, with its cell estimated from like compounds, by learned potentials and a fit to DFT's volumes"}, "values": {"refractive_index_at_long_wavelengths": 1.97, "electronic_permittivity": 3.9, "refractive_index_at_589_nm": 2.0, "abbe_number": 46, "onset_of_direct_absorption_at_1_per_μm_eV": 5.16, "onset_above_band_gap_eV": 0.16, "onset_of_direct_absorption_at_10_per_μm_eV": 6.1, "direct_absorption_at_589_nm_per_μm": 0, "efficiency_of_an_ideal_solar_cell_0.5_μm_thick_by_direct_absorption_percent": 0.0}, "ground_state": {"method": "r²SCAN", "program": "dft", "energy_above_hull_meV_per_atom": 0, "magnetic_order": "none"}, "notes_on_the_results": {"notes": ["Every transition is moved up by 0.99 eV, which makes the least direct gap 5.00 eV, as in HSE06. That is also its band gap.", "The transition across r²SCAN's least direct gap, at Γ, is forbidden or nearly so: its Kane energy 2|p|²/m is under 0.01 eV. The first transition at that point whose mean Kane energy is 1 eV or more lies 0.15 eV higher.", "Up to 12 eV, the mean ε₂, smoothed by 0.1 eV, has peaks of 1.9 at 6.5 eV, 5.0 at 8.5 eV and 6.5 at 9.8 eV.", "The onsets share the error of HSE06's gap. In our tests on crystals other than halides to which it gave 4 to 6 eV, HSE06 missed 14 measured band gaps by 0.4 eV on average, nearly always too narrow, and 28 edges of absorption by as much, either way."]}, "run_times": {"this_property": ["HSE06 single point (10 atoms, 4×4×4 k-mesh): 8 s on 16 vCPUs (AMD EPYC).", "r²SCAN single point with independent-particle optics, 2 runs (10 atoms, 5×5×5 k-mesh): 7 s (1 k-point for the optics, 34 empty bands) and 40 s (48 empty bands, k·p interpolation between the k-points) on 4 vCPUs (AMD EPYC).", "Together these used 5.3 vCPU-minutes."]}}